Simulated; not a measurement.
{"material": "La₀.₅Bi₀.₅LuO₃/Sr₀.₅Pb₀.₅ZrO₃ on La₀.₅Bi₀.₅LuO₃(001)", "family": "junctions of perovskite oxides", "design": {"substrate": "La0.5Bi0.5LuO3", "face": "001", "first": "La0.5Bi0.5LuO3", "second": "Sr0.5Pb0.5ZrO3"}, "junction": "La₀.₅Bi₀.₅LuO₃/Sr₀.₅Pb₀.₅ZrO₃ on La₀.₅Bi₀.₅LuO₃(001)", "structure": "perovskite", "substrate": "La₀.₅Bi₀.₅LuO₃", "face": "(001)", "method": {"program": "dft", "version": "0.2.0 for most permittivities and relaxations of superlattices", "settings": "PAW at 520 eV. Each layer is relaxed in r²SCAN as a strained bulk crystal. Its band edges are those of a dielectric-dependent hybrid, which is PBE0 with its share of exact exchange set once to the inverse of the layer's electronic permittivity in r²SCAN. r²SCAN adds the shifts from a finer k-mesh and from spin–orbit coupling. The potentials at the atoms of an r²SCAN superlattice line up the two layers, whose middles are held while the interfaces relax, and the barriers are the mean of its two interfaces'."}, "check_against_measurements": {"summary": "The barrier for holes was compared with five measured junctions (Schafranek et al., 2011; Treske et al., 2015; Baniecki et al., 2017; Kim et al., 2019; Hoffmann et al., 2026), which are too few for a verdict. Two of the five are photoemission values that their authors think 0.3 and 0.4 eV too small, and two more junctions were left out since laboratories disagree. Its mean error was 0.58 eV in a value, more than the measured values' mean size of 0.34 eV, and 0.43 eV in a change between two junctions, which beats predicting no change (0.73 eV) only through one of the five. Two barriers calculated as 1.1 eV were measured as 0.16 and 0.30 eV, and one calculated as −0.54 eV as 0.15 eV. HSE06, which hadn't been chosen beforehand, did better on the same five, with 0.37 eV in a value and 0.16 eV in a change. The barrier for electrons did worse than predicting no change, with a mean error of 1.2 eV on six junctions, whose values were derived from valence offsets and gaps, or from tunnelling fits that their authors call underestimates (Kim et al., 2017 and 2019; Cho et al., 2021). Alloys and the gaps are unchecked.", "properties": {"barrier for holes": {"bar": "missed, with too few cases, an error in a change of 0.43 eV, against a bar of 0.35 and 0.73 for predicting no change, and an error in a value of 0.58 eV, against a bar of 0.17", "least_change_taken_as_resolved": "0.75 eV"}}, "failed": {"barrier for electrons": "an error in a change of 0.83 eV, against a bar of 0.13 and 0.27 for predicting no change"}}, "warnings": "An alloy is one small ordered cell, the interfaces are undoped, and the atoms don't vibrate. Whether a layer could be grown, or would relax its strain, separate or take another structure, is untested. Each bulk layer keeps a centre of inversion, so a ferroelectric is calculated unpolarised. The superlattice's free planes can polarise. In five junctions with a titanate, barring their moves in the plane changed the r²SCAN line-up by up to 0.05 eV. Relaxed in the DFT code's r²SCAN, eleven alloys' lattice constants lay from 0.1% below to 0.8% above the interpolated ones, so an alloy's strains can be out by that much. Two B cations in equal amounts are in rock-salt order, whose gap may be far from a random alloy's. The layers share an AO plane at one interface and a BO₂ plane at the other, and the barriers are the mean of the two. Those planes leave no charge even where the cations' valences differ, so any electron gas is left out.", "definitions": "The barrier for electrons is the second layer's conduction edge less the first's, and that for holes is the first's valence edge less the second's. Of the four methods, the last is the result, and the only one that the check against measurements speaks of. The substrate only sets the lattice in the plane. Strain is positive under tension, against a lattice that in an alloy is interpolated linearly between calculated ones.", "barriers_from_the_first_layer_into_the_second_eV": {"r²SCAN": {"electrons": 0.117, "holes": -0.143}, "HSE06": {"electrons": 0.191, "holes": -0.223}, "dielectric-dependent hybrid": {"electrons": 0.154, "holes": -0.246}, "that hybrid with spin–orbit coupling": {"electrons": 0.665, "holes": -0.213}}, "calculated_alignment": "staggered (type II)", "layers": [{"material": "La₀.₅Bi₀.₅LuO₃", "is_an_ordered_model_of_an_alloy": true, "strains_along_the_cell_vectors_in_the_plane_percent": [0.0, 0.0], "principal_strains_in_the_plane_percent": [0.0, 0.0], "strain_along_the_growth_percent": 0.15, "mean_bonds_A": {"Lu–O": 2.222}, "mean_B_O_B_angles_degrees": {"in the plane": 140.3, "across the plane": 139.1}, "electronic_permittivity_r2scan": 4.91, "share_of_exact_exchange": 0.204, "orbitals_of_the_edges_r2scan": {"valence": {"O 2p": 0.777, "Lu 4f": 0.068, "La 4f": 0.007, "Bi 6s": 0.131, "Bi 6p": 0.006}, "conduction": {"O 2s": 0.063, "O 2p": 0.185, "Lu 5d": 0.176, "La 5d": 0.016, "La 4f": 0.025, "Bi 6s": 0.011, "Bi 6p": 0.513}}, "gap_eV": {"r²SCAN": 3.544, "HSE06": 4.316, "dielectric-dependent hybrid": 4.695, "that hybrid with spin–orbit coupling": 3.986}, "structure_before_relaxing_A": {"symbols": ["O", "O", "O", "O", "O", "O", "O", "O", "O", "O", "O", "O", "Lu", "Lu", "Lu", "Lu", "La", "Bi", "La", "Bi"], "cell": [[5.899, 0.0, 0.0], [0.0, 5.899, 0.0], [0.0, 0.0, 8.343]], "positions": [[1.327275, 1.622225, -0.208561], [4.276775, 1.327275, 0.208561], [1.622225, 4.571725, -0.208561], [4.571725, 4.276775, 0.208561], [0.29497, 0.0, 2.08575], [2.65453, 2.9495, 2.08575], [1.327275, 1.622225, 4.380061], [4.276775, 1.327275, 3.962939], [1.622225, 4.571725, 4.380061], [4.571725, 4.276775, 3.962939], [-0.29497, 0.0, 6.25725], [3.24447, 2.9495, 6.25725], [0.0, 0.0, 0.0], [2.9495, 2.9495, 0.0], [0.0, 0.0, 4.1715], [2.9495, 2.9495, 4.1715], [2.9495, 0.0, 2.08575], [0.0, 2.9495, 2.08575], [2.9495, 0.0, 6.25725], [0.0, 2.9495, 6.25725]]}, "structure_after_relaxing_A": {"symbols": ["O", "O", "O", "O", "O", "O", "O", "O", "O", "O", "O", "O", "Lu", "Lu", "Lu", "Lu", "La", "Bi", "La", "Bi"], "cell": [[5.899, 0.0, 0.0], [0.0, 5.899, 0.0], [0.0, 0.0, 8.355694]], "positions": [[1.117727, 1.832975, 7.748599], [4.006561, 1.079207, 0.423899], [1.892439, 4.819793, 7.931795], [4.781273, 4.066025, 0.607096], [0.687646, 0.244612, 2.088924], [2.161443, 3.207096, 2.088924], [1.117727, 1.832975, 4.784943], [4.006561, 1.079207, 3.753948], [1.892439, 4.819793, 4.601747], [4.781273, 4.066025, 3.570751], [5.211354, -0.244612, 6.266771], [3.737557, 2.691904, 6.266771], [-0.0, -0.0, 0.0], [2.9495, 2.9495, 0.0], [-0.0, -0.0, 4.177847], [2.9495, 2.9495, 4.177847], [2.972132, -0.247669, 2.088924], [-0.076093, 2.786364, 2.088924], [2.926868, 0.247669, 6.266771], [0.076093, 3.112636, 6.266771]]}}, {"material": "Sr₀.₅Pb₀.₅ZrO₃", "is_an_ordered_model_of_an_alloy": true, "strains_along_the_cell_vectors_in_the_plane_percent": [1.2, 1.2], "principal_strains_in_the_plane_percent": [1.2, 1.2], "strain_along_the_growth_percent": -0.95, "mean_bonds_A": {"Zr–O": 2.113}, "mean_B_O_B_angles_degrees": {"in the plane": 158.3, "across the plane": 155.1}, "electronic_permittivity_r2scan": 5.02, "share_of_exact_exchange": 0.199, "orbitals_of_the_edges_r2scan": {"valence": {"O 2p": 0.778, "Pb 6s": 0.211, "Pb 6p": 0.007}, "conduction": {"O 2p": 0.023, "Zr 4d": 0.958, "Pb 6p": 0.016}}, "gap_eV": {"r²SCAN": 3.518, "HSE06": 4.284, "dielectric-dependent hybrid": 4.603, "that hybrid with spin–orbit coupling": 4.438}, "structure_before_relaxing_A": {"symbols": ["O", "O", "O", "O", "O", "O", "O", "O", "O", "O", "O", "O", "Zr", "Zr", "Zr", "Zr", "Sr", "Pb", "Sr", "Pb"], "cell": [[5.899, 0.0, 0.0], [0.0, 5.899, 0.0], [0.0, 0.0, 8.184171]], "positions": [[1.327275, 1.622225, -0.204615], [4.276775, 1.327275, 0.204615], [1.622225, 4.571725, -0.204615], [4.571725, 4.276775, 0.204615], [0.294934, 0.0, 2.046043], [2.654566, 2.9495, 2.046043], [1.327275, 1.622225, 4.296701], [4.276775, 1.327275, 3.88747], [1.622225, 4.571725, 4.296701], [4.571725, 4.276775, 3.88747], [-0.294934, 0.0, 6.138128], [3.244434, 2.9495, 6.138128], [0.0, 0.0, 0.0], [2.9495, 2.9495, 0.0], [0.0, 0.0, 4.092086], [2.9495, 2.9495, 4.092086], [2.9495, 0.0, 2.046043], [0.0, 2.9495, 2.046043], [2.9495, 0.0, 6.138128], [0.0, 2.9495, 6.138128]]}, "structure_after_relaxing_A": {"symbols": ["O", "O", "O", "O", "O", "O", "O", "O", "O", "O", "O", "O", "Zr", "Zr", "Zr", "Zr", "Sr", "Pb", "Sr", "Pb"], "cell": [[5.899, 0.0, 0.0], [0.0, 5.899, 0.0], [0.0, 0.0, 8.164455]], "positions": [[1.347437, 1.603803, 7.802171], [4.252598, 1.305442, 0.313108], [1.646402, 4.593558, 7.851347], [4.551563, 4.295197, 0.362285], [0.457181, 0.052229, 2.041114], [2.516288, 3.028524, 2.041114], [1.347437, 1.603803, 4.444512], [4.252598, 1.305442, 3.76912], [1.646402, 4.593558, 4.395336], [4.551563, 4.295197, 3.719943], [5.441819, -0.052229, 6.123342], [3.382712, 2.870476, 6.123342], [-0.0, -0.0, 0.0], [2.9495, 2.9495, 0.0], [-0.0, -0.0, 4.082228], [2.9495, 2.9495, 4.082228], [2.978419, -0.139473, 2.041114], [-0.103944, 2.890409, 2.041114], [2.920581, 0.139473, 6.123342], [0.103944, 3.008591, 6.123342]]}}], "superlattice": {"thicknesses_A": {"La₀.₅Bi₀.₅LuO₃": 23.0, "Sr₀.₅Pb₀.₅ZrO₃": 26.5}, "atoms_held": [1, 3, 6, 8, 11, 14, 17, 20, 23, 26, 29, 31, 34, 36, 39, 42, 45, 48, 51, 53, 56, 59, 63, 66, 70, 73, 76, 79, 82, 85, 89, 92, 95, 98, 102, 105, 108, 111, 115, 118], "structure_before_relaxing_A": {"symbols": ["O", "O", "O", "O", "O", "O", "O", "O", "O", "O", "O", "O", "O", "O", "O", "O", "O", "O", "O", "O", "O", "O", "O", "O", "O", "O", "O", "O", "O", "O", "O", "O", "O", "Lu", "Lu", "Lu", "Lu", "Lu", "Lu", "Lu", "Lu", "Lu", "Lu", "Lu", "La", "La", "La", "Bi", "Bi", "Bi", "La", "La", "Bi", "Bi", "Bi", "O", "O", "O", "O", "O", "O", "O", "O", "O", "O", "O", "O", "O", "O", "O", "O", "O", "O", "O", "O", "O", "O", "O", "O", "O", "O", "O", "O", "O", "O", "O", "O", "O", "O", "O", "O", "O", "O", "O", "Zr", "Zr", "Zr", "Zr", "Zr", "Zr", "Zr", "Zr", "Zr", "Zr", "Zr", "Zr", "Zr", "Sr", "Sr", "Sr", "Pb", "Pb", "Pb", "Sr", "Sr", "Sr", "Sr", "Pb", "Pb", "Pb"], "cell": [[5.899, 0.0, 0.0], [0.0, 5.899, 0.0], [0.0, 0.0, 49.512637]], "positions": [[1.117727, 1.832975, 48.905542], [1.117727, 1.832975, 7.748599], [1.117727, 1.832975, 16.104293], [4.006561, 1.079207, 8.779593], [4.006561, 1.079207, 17.135287], [1.892439, 4.819793, 49.088738], [1.892439, 4.819793, 7.931795], [1.892439, 4.819793, 16.287489], [4.781273, 4.066025, 8.96279], [4.781273, 4.066025, 17.318484], [0.687646, 0.244612, 2.088924], [0.687646, 0.244612, 10.444618], [0.687646, 0.244612, 18.800312], [2.161443, 3.207096, 2.088924], [2.161443, 3.207096, 10.444618], [2.161443, 3.207096, 18.800312], [1.117727, 1.832975, 4.784943], [1.117727, 1.832975, 13.140637], [1.117727, 1.832975, 21.496331], [4.006561, 1.079207, 3.753948], [4.006561, 1.079207, 12.109642], [4.006561, 1.079207, 20.465336], [1.892439, 4.819793, 4.601747], [1.892439, 4.819793, 12.957441], [1.892439, 4.819793, 21.313135], [4.781273, 4.066025, 3.570751], [4.781273, 4.066025, 11.926445], [4.781273, 4.066025, 20.282139], [5.211354, 5.654388, 6.266771], [5.211354, 5.654388, 14.622465], [3.737557, 2.691904, 6.266771], [3.737557, 2.691904, 14.622465], [3.737557, 2.691904, 22.978159], [0.0, 0.0, -0.0], [0.0, 0.0, 8.355694], [0.0, 0.0, 16.711388], [2.9495, 2.9495, 8.355694], [2.9495, 2.9495, 16.711388], [0.0, 0.0, 4.177847], [0.0, 0.0, 12.533541], [0.0, 0.0, 20.889235], [2.9495, 2.9495, 4.177847], [2.9495, 2.9495, 12.533541], [2.9495, 2.9495, 20.889235], [2.972132, 5.651331, 2.088924], [2.972132, 5.651331, 10.444618], [2.972132, 5.651331, 18.800312], [5.822907, 2.786364, 2.088924], [5.822907, 2.786364, 10.444618], [5.822907, 2.786364, 18.800312], [2.926868, 0.247669, 6.266771], [2.926868, 0.247669, 14.622465], [0.076093, 3.112636, 6.266771], [0.076093, 3.112636, 14.622465], [0.076093, 3.112636, 22.978159], [1.347437, 1.603803, 24.656988], [1.347437, 1.603803, 32.821443], [1.347437, 1.603803, 40.985898], [4.252598, 1.305442, 25.33238], [4.252598, 1.305442, 33.496835], [4.252598, 1.305442, 41.66129], [4.252598, 1.305442, 0.313108], [1.646402, 4.593558, 24.706164], [1.646402, 4.593558, 32.870619], [1.646402, 4.593558, 41.035074], [4.551563, 4.295197, 25.381557], [4.551563, 4.295197, 33.546012], [4.551563, 4.295197, 41.710467], [4.551563, 4.295197, 0.362285], [0.457181, 0.052229, 27.060386], [0.457181, 0.052229, 35.224841], [0.457181, 0.052229, 43.389296], [2.516288, 3.028524, 27.060386], [2.516288, 3.028524, 35.224841], [2.516288, 3.028524, 43.389296], [1.347437, 1.603803, 29.463784], [1.347437, 1.603803, 37.628239], [1.347437, 1.603803, 45.792694], [4.252598, 1.305442, 28.788392], [4.252598, 1.305442, 36.952847], [4.252598, 1.305442, 45.117302], [1.646402, 4.593558, 29.414608], [1.646402, 4.593558, 37.579063], [1.646402, 4.593558, 45.743518], [4.551563, 4.295197, 28.739215], [4.551563, 4.295197, 36.90367], [4.551563, 4.295197, 45.068125], [5.441819, 5.846771, 22.978159], [5.441819, 5.846771, 31.142614], [5.441819, 5.846771, 39.307069], [5.441819, 5.846771, 47.471524], [3.382712, 2.870476, 31.142614], [3.382712, 2.870476, 39.307069], [3.382712, 2.870476, 47.471524], [0.0, 0.0, 25.019272], [0.0, 0.0, 33.183727], [0.0, 0.0, 41.348182], [2.9495, 2.9495, 25.019272], [2.9495, 2.9495, 33.183727], [2.9495, 2.9495, 41.348182], [2.9495, 2.9495, -0.0], [0.0, 0.0, 29.1015], [0.0, 0.0, 37.265955], [0.0, 0.0, 45.43041], [2.9495, 2.9495, 29.1015], [2.9495, 2.9495, 37.265955], [2.9495, 2.9495, 45.43041], [2.978419, 5.759527, 27.060386], [2.978419, 5.759527, 35.224841], [2.978419, 5.759527, 43.389296], [5.795056, 2.890409, 27.060386], [5.795056, 2.890409, 35.224841], [5.795056, 2.890409, 43.389296], [2.920581, 0.139473, 22.978159], [2.920581, 0.139473, 31.142614], [2.920581, 0.139473, 39.307069], [2.920581, 0.139473, 47.471524], [0.103944, 3.008591, 31.142614], [0.103944, 3.008591, 39.307069], [0.103944, 3.008591, 47.471524]]}, "structure_after_relaxing_A": {"symbols": ["O", "O", "O", "O", "O", "O", "O", "O", "O", "O", "O", "O", "O", "O", "O", "O", "O", "O", "O", "O", "O", "O", "O", "O", "O", "O", "O", "O", "O", "O", "O", "O", "O", "Lu", "Lu", "Lu", "Lu", "Lu", "Lu", "Lu", "Lu", "Lu", "Lu", "Lu", "La", "La", "La", "Bi", "Bi", "Bi", "La", "La", "Bi", "Bi", "Bi", "O", "O", "O", "O", "O", "O", "O", "O", "O", "O", "O", "O", "O", "O", "O", "O", "O", "O", "O", "O", "O", "O", "O", "O", "O", "O", "O", "O", "O", "O", "O", "O", "O", "O", "O", "O", "O", "O", "O", "Zr", "Zr", "Zr", "Zr", "Zr", "Zr", "Zr", "Zr", "Zr", "Zr", "Zr", "Zr", "Zr", "Sr", "Sr", "Sr", "Pb", "Pb", "Pb", "Sr", "Sr", "Sr", "Sr", "Pb", "Pb", "Pb"], "cell": [[5.899, 0.0, 0.0], [0.0, 5.899, 0.0], [0.0, 0.0, 49.512637]], "positions": [[1.306679, 1.752177, 49.187967], [1.117727, 1.832975, 7.748599], [1.119987, 1.828185, 16.101899], [4.006561, 1.079207, 8.779593], [3.976931, 1.057334, 17.108858], [1.999093, 4.793933, 49.288352], [1.892439, 4.819793, 7.931795], [1.883231, 4.813703, 16.278089], [4.781273, 4.066025, 8.96279], [4.777823, 4.064907, 17.327437], [0.717118, 0.25513, 2.114163], [0.687646, 0.244612, 10.444618], [0.6678, 0.185659, 18.808584], [2.347759, 3.162281, 2.062544], [2.161443, 3.207096, 10.444618], [2.148166, 3.247361, 18.794756], [1.177211, 1.806195, 4.821549], [1.117727, 1.832975, 13.140637], [1.06186, 1.835705, 21.384199], [4.21577, 1.232781, 3.589886], [4.006561, 1.079207, 12.109642], [3.890487, 1.008176, 20.516169], [1.989845, 4.88001, 4.537593], [1.892439, 4.819793, 12.957441], [1.553762, 4.58228, 21.505181], [4.760578, 4.105274, 3.580093], [4.781273, 4.066025, 11.926445], [4.699369, 4.092216, 20.292688], [5.217458, 5.687155, 6.264482], [5.211354, 5.654388, 14.622465], [3.753804, 2.660394, 6.269383], [3.737557, 2.691904, 14.622465], [3.452535, 2.820964, 23.013305], [0.09739, -0.090433, 0.042047], [0.0, 0.0, 8.355694], [-0.003795, 0.009186, 16.711367], [2.9495, 2.9495, 8.355694], [2.948214, 2.946898, 16.706585], [0.044132, -0.044803, 4.172125], [0.0, 0.0, 12.533541], [-0.066239, 0.08139, 20.882078], [2.954639, 2.965796, 4.147286], [2.9495, 2.9495, 12.533541], [2.923078, 2.8935, 20.922125], [3.006894, 5.647547, 2.079681], [2.972132, 5.651331, 10.444618], [2.969248, 5.641863, 18.755234], [5.643609, 2.627077, 2.056916], [5.822907, 2.786364, 10.444618], [5.8404, 2.858586, 18.858647], [2.929898, 0.248788, 6.292482], [2.926868, 0.247669, 14.622465], [0.068364, 3.063916, 6.247317], [0.076093, 3.112636, 14.622465], [0.265577, 3.388218, 22.899085], [1.338432, 1.555998, 24.656539], [1.347437, 1.603803, 32.821443], [1.355369, 1.61422, 40.979552], [4.184691, 1.255845, 25.347867], [4.252598, 1.305442, 33.496835], [4.303827, 1.376266, 41.678659], [4.247901, 1.338849, 0.570646], [1.515574, 4.469931, 24.578015], [1.646402, 4.593558, 32.870619], [1.626198, 4.60334, 41.040121], [4.475317, 4.322196, 25.415965], [4.551563, 4.295197, 33.546012], [4.484075, 4.383368, 41.682668], [4.673915, 4.136284, 0.592575], [0.433812, -0.210045, 27.042861], [0.457181, 0.052229, 35.224841], [0.452468, 0.202669, 43.38312], [2.517897, 3.081914, 27.062943], [2.516288, 3.028524, 35.224841], [2.531486, 2.991136, 43.387717], [1.37447, 1.547755, 29.421621], [1.347437, 1.603803, 37.628239], [1.400966, 1.599376, 45.743957], [4.220391, 1.262637, 28.833944], [4.252598, 1.305442, 36.952847], [4.350601, 1.436268, 45.061961], [1.593023, 4.536617, 29.446097], [1.646402, 4.593558, 37.579063], [1.659729, 4.633826, 45.691367], [4.531445, 4.296199, 28.772735], [4.551563, 4.295197, 36.90367], [4.457934, 4.433226, 45.131], [5.321165, 5.619657, 23.027316], [5.445421, 5.75813, 31.139213], [5.441819, 5.846771, 39.307069], [5.460535, 6.157874, 47.440377], [3.375846, 2.887802, 31.143734], [3.382712, 2.870476, 39.307069], [3.369695, 2.80403, 47.494042], [-0.067202, 0.103066, 25.005965], [0.0, 0.0, 33.183727], [-0.006493, -0.024924, 41.333149], [2.990656, 2.939514, 24.999799], [2.9495, 2.9495, 33.183727], [2.952133, 2.977473, 41.352754], [2.900775, 2.964601, 0.026182], [-0.015048, 0.057332, 29.113784], [0.0, 0.0, 37.265955], [0.013794, -0.066461, 45.42377], [2.953528, 2.941646, 29.098994], [2.9495, 2.9495, 37.265955], [2.950464, 2.985365, 45.423144], [2.968362, 5.759065, 27.104353], [2.978419, 5.759527, 35.224841], [2.982063, 5.82503, 43.390871], [5.870567, 3.216856, 27.055502], [5.795056, 2.890409, 35.224841], [5.810319, 2.66667, 43.383631], [2.876885, 0.198984, 22.992609], [2.916011, 0.13525, 31.138148], [2.920581, 0.139473, 39.307069], [2.947352, 0.167244, 47.387612], [0.103138, 3.135227, 31.133745], [0.103944, 3.008591, 39.307069], [0.019652, 2.654601, 47.43132]]}}, "run_times": ["r²SCAN relaxation of a strained layer in the DFT code, 4 runs (20 atoms): 45 to 152 s each on 16 vCPUs (AMD EPYC, Intel Xeon).", "r²SCAN bands and permittivity of a strained layer in the DFT code, 2 runs (20 atoms): 113 to 193 s each on 16 vCPUs (AMD EPYC, Intel Xeon).", "r²SCAN, HSE06, dielectric-dependent hybrid and spin–orbit levels of a strained layer in the DFT code, 2 runs (20 atoms): 165 to 338 s each on 16 vCPUs (AMD EPYC).", "r²SCAN relaxation of the superlattice (120 atoms): 730 s on 16 vCPUs (Intel Xeon)."]}